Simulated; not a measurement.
{"formula": "CsMnZr6I14", "space_group": "Cmce", "property": "refractive index and optical absorption", "method": {"name": "r²SCAN+rVV10 by independent particles, moved to HSE06's gap, without excitons, local fields, phonons or spin–orbit coupling", "program": "dft", "known_error": "In our tests on 54 crystals with direct gaps over 1.2 eV, it missed the refractive index measured below the gap by 3% on average, while Abbe numbers were about a quarter too high, and absorption near the edge was often only half the measured."}, "notes": ["If p, d or f levels of I form a band edge, spin–orbit coupling mixes them, which can brighten a weak or forbidden transition, though not one that parity forbids.", "The onsets share the error of HSE06's gap. In our tests on eight compounds of Cr, Fe, Co or Ni without moments, HSE06's gap was always wider than the measured one, by 0.5 to 2.3 eV, about as much as it lay above plain r²SCAN's.", "Coordinates of k are in the reciprocal axes of the conventional cell.", "The remaining notes are on the crystal's structure and ground state.", "The gap of a halide in r²SCAN+rVV10 is typically 25 to 35% too narrow, by our tests."], "caution": "Some of these results are doubtful; see the notes after them.", "structure": {"cell": {"a": 16.135, "b": 14.437, "c": 13.162}, "sites": [["Cs", "4a", 0, 0, 0], ["Mn", "4b", 0.5, 0, 0], ["Zr", "8f", 0, 0.14, 0.3967], ["Zr", "16g", 0.1103, 0.0677, 0.6111], ["I", "8d", 0.2471, 0, 0], ["I", "8e", 0.25, 0.3459, 0.25], ["I", "8f", 0, 0.1606, 0.7603], ["I", "16g", 0.1253, 0.0886, 0.2484], ["I", "16g", 0.1257, 0.2456, 0.5052]], "relaxed_in": "r²SCAN+rVV10", "starting_structure": "a measured one from the Crystallography Open Database"}, "values": {"refractive_index_at_long_wavelengths": 2.56, "electronic_permittivity": 6.54, "refractive_index_at_589_nm": 2.85, "refractive_index_at_589_nm_by_polarisation": {"along a": 2.86, "along b": 2.83, "along c": 2.85}, "birefringence_at_long_wavelengths": 0.023, "birefringence_at_589_nm": 0.026, "abbe_number": null, "onset_of_direct_absorption_at_1_per_μm_eV": 1.72, "onset_above_band_gap_eV": 0.1, "onset_of_direct_absorption_at_10_per_μm_eV": 2.95, "direct_absorption_at_589_nm_per_μm": 0.015, "efficiency_of_an_ideal_solar_cell_0.5_μm_thick_by_direct_absorption_percent": 18.1}, "ground_state": {"method": "r²SCAN+rVV10", "program": "dft", "energy_above_hull_meV_per_atom": 0, "magnetic_order": "none"}, "notes_on_the_results": {"notes": ["Every transition is moved up by 0.51 eV, which makes the least direct gap 1.68 eV, as in HSE06. The band gap in HSE06 is 1.62 eV, and without phonons nothing is absorbed between the two.", "The transition across r²SCAN+rVV10's least direct gap, at the zone-boundary point k = (1, 0, 0), is forbidden or nearly so: its Kane energy 2|p|²/m is under 0.01 eV. The first transition at that point whose mean Kane energy is 1 eV or more lies 1.42 eV higher.", "The polarisations' onsets lie close together: their spread, from where one reaches 1 per μm to where all do, is 0.02 eV.", "Up to 9 eV, the mean ε₂, smoothed by 0.1 eV, has peaks of 0.34 at 1.8 eV, 5.3 at 3.2 eV and 15 at 4.1 eV.", "Light of 589 nm lies above the direct gap, so the index there is the real part of a complex one, which we haven't tested and which can change fast with the wavelength. The mean index rises by 0.3483 from 656 to 486 nm, for an Abbe number of 5.3, which doesn't count, since the crystal absorbs at or near those wavelengths.", "Sunlight (AM1.5G) offers 24.8 mA/cm² above the band gap of 1.62 eV, of which a film 500 nm thick on a mirror, with no reflection at its front, absorbs 15.0 by direct transitions. With only the radiative loss of a perfect absorber with that gap, a film's efficiency would be 18.1%."]}, "run_times": {"this_property": ["HSE06 single point (44 atoms, 4 k-points): 70 s on 32 vCPUs (Intel Xeon).", "r²SCAN+rVV10 single point with independent-particle optics (44 atoms, 16 k-points, 8-point k-mesh for the optics, 664 bands, k·p interpolation between the k-points): 6.2 min on 16 vCPUs (Intel Xeon).", "r²SCAN+rVV10 single point with independent-particle optics (44 atoms, 16 k-points, 1 k-point for the optics, 142 empty bands): 70 s on 16 vCPUs (AMD EPYC).", "Together these used 2.6 vCPU-hours."]}}